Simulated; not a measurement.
{"formula": "Pd3Ag3Au2", "space_group": "Pmmm", "property": "Mössbauer parameters", "of": {"nucleus": "197Au"}, "method": {"name": "r²SCAN", "program": "dft", "known_error": "Those of linear gold(I) were 11 to 38% too small, and those of square-planar gold(III) up to 1.9 mm/s off, most of all where the measured one is near zero."}, "notes": ["Spin–orbit coupling is left out, which can move the gradients at and beside Au. In our tests it moved some heavy elements' by next to nothing, and Bi's in Bi₂Se₃ by over half.", "Where the asymmetry is near 1, the signs and Vzz's axis say little."], "values": {"sites": {"Au": {"isomer_shift_mm_per_s": null, "quadrupole_splitting_mm_per_s": 0.56, "Vzz_1e21_V_per_m2": 4.75, "asymmetry": 0.82, "Vzz_axis": "along b"}}}, "structure": {"cell": {"a": 4.057, "b": 4.071, "c": 7.925}, "sites": [["Pd", "1a", 0, 0, 0], ["Pd", "1c", 0, 0, 0.5], ["Pd", "1f", 0.5, 0.5, 0], ["Ag", "1h", 0.5, 0.5, 0.5], ["Ag", "2r", 0, 0.5, 0.2468], ["Au", "2s", 0.5, 0, 0.2463]], "relaxed_in": "r²SCAN", "starting_structure": "a calculated one from the Alexandria database"}, "ground_state": {"method": "r²SCAN", "program": "dft", "energy_above_hull_meV_per_atom": 0, "magnetic_order": "none"}, "notes_on_the_results": {"notes": ["The parameters are for atoms at rest. Velocities are for the γ ray of 77.3 keV. The splitting has the sign of eQVzz, for the ground level's tabulated quadrupole moment Q of +547 mb (Stone, IAEA, INDC(NDS)-0833, 2021).", "At Au the isomer shift comes out as +1.24 mm/s.", "By Löwdin's projections in the DFT code, Au's d orbitals hold 9.77 electrons, and dxy + dx²−y² − (dxz + dyz)/2 − dz² is 0.00, with z along the axis of Vzz. These counts move charge from anions to cations, so they compare only between sites with like neighbours, and to about 0.03 electron. A positive imbalance makes Vzz more positive, but uneven p orbitals, which aren't counted, often outweigh it.", "The isomer shift is against a source in Pt, from the density at the nucleus by a straight line that is fitted to the measured shifts of 12 sites. It misses those by nearly a fifth of their range, so the shift isn't given as a value."]}, "run_times": {"this_property": ["r²SCAN single point with electric field gradients (8 atoms, 3,060 k-points): 2.1 min on 4 vCPUs (Intel Xeon).", "r²SCAN single point with electric field gradients on a coarser k-mesh as a check (8 atoms, 1,452 k-points): 93 s on 4 vCPUs (Intel Xeon).", "r²SCAN single point (8 atoms, 648 k-points): 39 s on 4 vCPUs (AMD EPYC).", "Together these used 17 vCPU-minutes."]}}